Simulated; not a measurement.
{"formula": "CaYV2O6", "space_group": "P2_1", "property": "electric field gradients and quadrupole couplings", "method": {"name": "r²SCAN+U (U = 1 eV on V)", "program": "dft", "known_error": "In our tests on 74 crystals, none a known magnet or with a U, 83 quadrupole couplings lay typically 10% from the measured ones, but small ones can be far off, and in four salts with nearly degenerate d orbitals Fe's Mössbauer splittings were mostly 1.6 to 3 times too large."}, "notes": ["The gradients are for atoms at rest. Vzz is the tensor's principal value of largest size. A coupling is the size of eQVzz/h, for the isotope's tabulated quadrupole moment Q (Stone, IAEA, INDC(NDS)-0833, 2021). A site's number counts its element's sites in the structure's order.", "The gradients are those of the magnetic state, whose order, uneven filling of the orbitals or slight distortion can give a site a gradient or an asymmetry that the structure's symmetry forbids. Where it makes a site's atoms differ, the largest is given. An NQR line leaves out the hyperfine field of that order, which would split it.", "The remaining notes are on the crystal's structure and ground state.", "The crystal's relaxation began in space group Pmc2_1 with 20 atoms in the primitive cell, and didn't keep that symmetry.", "In our tests on oxides, the gap in r²SCAN with a U missed measured ones by 0.5 eV on average, and was about as often too wide as too narrow.", "r²SCAN+U can choose the wrong magnetic order, or give one to a crystal that really has none.", "With a U, an order of the d orbitals can distort a crystal far more than it really does."], "caution": "Some of these results are doubtful; see the notes after them.", "values": {"sites": {"Ca": {"Vzz_1e21_V_per_m2": -2.42, "asymmetry": 0.28, "isotope": "43Ca", "quadrupole_coupling_size_MHz": 2.38, "highest_NQR_line_MHz": 0.507}, "Y": {"Vzz_1e21_V_per_m2": -6.19, "asymmetry": 0.27}, "V1": {"Vzz_1e21_V_per_m2": 4.41, "asymmetry": 0.28, "Vzz_axis": "towards a neighbouring O", "isotope": "51V", "quadrupole_coupling_size_MHz": 5.55, "highest_NQR_line_MHz": 1.18}, "V2": {"Vzz_1e21_V_per_m2": -5.32, "asymmetry": 0.03, "Vzz_axis": "towards a neighbouring O", "isotope": "51V", "quadrupole_coupling_size_MHz": 6.69, "highest_NQR_line_MHz": 1.43}, "O1": {"Vzz_1e21_V_per_m2": -1.91, "asymmetry": 0.61, "isotope": "17O", "quadrupole_coupling_size_MHz": 1.18, "highest_NQR_line_MHz": 0.334}, "O2": {"Vzz_1e21_V_per_m2": -3.48, "asymmetry": 0.94, "isotope": "17O", "quadrupole_coupling_size_MHz": 2.16, "highest_NQR_line_MHz": 0.576}, "O3": {"Vzz_1e21_V_per_m2": 3.34, "asymmetry": 0.72, "isotope": "17O", "quadrupole_coupling_size_MHz": 2.07, "highest_NQR_line_MHz": 0.573}, "O4": {"Vzz_1e21_V_per_m2": 3.85, "asymmetry": 0.85, "isotope": "17O", "quadrupole_coupling_size_MHz": 2.38, "highest_NQR_line_MHz": 0.645}, "O5": {"Vzz_1e21_V_per_m2": 3.33, "asymmetry": 0.6, "isotope": "17O", "quadrupole_coupling_size_MHz": 2.06, "highest_NQR_line_MHz": 0.583}, "O6": {"Vzz_1e21_V_per_m2": 2.81, "asymmetry": 0.92, "isotope": "17O", "quadrupole_coupling_size_MHz": 1.74, "highest_NQR_line_MHz": 0.467}}}, "structure": {"cell": {"a": 5.268, "b": 5.499, "c": 7.62, "beta": 90.3}, "sites": [["Ca", "2a", 0.2421, 0, 0.4988], ["Y", "2a", 0.2657, 0.1173, 0.9973], ["V", "2a", 0.2419, 0.5545, 0.7457], ["V", "2a", 0.2454, 0.5544, 0.2541], ["O", "2a", 0.0364, 0.2457, 0.2868], ["O", "2a", 0.0574, 0.2521, 0.7099], ["O", "2a", 0.1492, 0.5213, 0.0006], ["O", "2a", 0.3328, 0.5779, 0.5007], ["O", "2a", 0.4565, 0.8503, 0.8066], ["O", "2a", 0.461, 0.862, 0.1959]], "relaxed_in": "r²SCAN+U (U = 1 eV on V)", "starting_structure": "a guess, made by putting other elements into another crystal's structure, and relaxing or resizing it with learned potentials"}, "ground_state": {"method": "r²SCAN+U", "program": "dft", "energy_above_hull_meV_per_atom": 0, "magnetic_order": "antiferromagnetic"}, "notes_on_the_results": {"notes": ["By Löwdin's projections, V1's d orbitals hold 3.20 electrons, and dxy + dx²−y² − (dxz + dyz)/2 − dz² is +0.55, with z along the axis of Vzz; V2's d orbitals hold 3.29 electrons, and dxy + dx²−y² − (dxz + dyz)/2 − dz² is −0.59, with z along the axis of Vzz. These counts move charge from anions to cations, so they compare only between sites with like neighbours, and to about 0.03 electron. A positive imbalance makes Vzz more positive, but uneven p orbitals, which aren't counted, often outweigh it.", "Where the asymmetry is near 1, Vzz's sign and axis say little.", "The remaining notes are on the crystal's structure and ground state.", "The electrons with a U may settle in several states, and this is the lowest that a search found in this cell."]}, "run_times": {"this_property": ["r²SCAN+U single point with electric field gradients (20 atoms, 200 k-points, spin-polarised): 2.0 min on 16 vCPUs (AMD EPYC).", "r²SCAN+U single point (20 atoms, 200 k-points, spin-polarised): 2.1 min on 16 vCPUs (AMD EPYC).", "Together these used 66 vCPU-minutes."]}}